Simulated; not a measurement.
{"material": "amorphous Si₆₀B₂₃Al₁₇ oxynitride with 35% N", "family": "silicate glasses and oxynitrides", "design": {"base": "Si", "second": "Al", "second_percent": 17, "third": "B", "third_percent": 23, "fourth": null, "fourth_percent": 0, "nitrogen": 35}, "nominal_atomic_percent": {"Al": 6.71, "B": 9.08, "N": 21.18, "O": 39.33, "Si": 23.7}, "method": "One cell of this glass, which learned potentials quenched from the melt and DFT then relaxed. One cell's values scatter about the glass's. Springs kept the hot anions from pairing. So fast a quench leaves more disorder than a real glass has, and the composition may really crystallise or unmix. VASP then calculated the cells in r²SCAN+rVV10 at one k-point, without spin. A cell counts as relaxed if no force is over 0.15 eV/Å. A learned potential proposes how the ions follow a strain or a field, and directions in which it slides are pinned. That can leave one cell's modulus a fifth too high. The moduli are Voigt's averages, an upper bound. Neighbours are counted within 1.32 times the cation's usual distance to its three nearest anions, and their means are over the cations. The mean bond length averages each kind of bond's median. The formation energy is from the elements' crystals and molecules, whose runs had their own cutoff and k-meshes, with no correction. The electrons' responses are plain r²SCAN's. The spectrum is of independent electrons on a finer mesh, with the empty bands raised by HSE06's shift. Tauc's line is fitted where α is 30,000 to 200,000 per cm, and no gap is given where it ends well below the cells' lowest transitions. The index is at 633 nm, from ε∞ in a finite field, with that spectrum's dispersion.", "check_against_measurements": {"summary": "Against measurements on dense films and bulk glasses of oxides and oxynitrides, this method's mean error, and its root-mean-square error in a change, were: density 1% low and 5% (45 cases); Young's modulus 18% low and 21% (29 cases); index 1% high and 3% (34 cases); dielectric constant κ 3% low and 37% (76 cases); Tauc gap 13% low and 23% (31 cases, and 1 with no value). Over amorphous materials of all sorts, they were 1% high and 2% for 50 bond lengths, and 1% high and 13% for 53 coordination numbers. No formation energy or thermal conductivity was compared.", "properties": {"density": {"bar": "met", "least_change_taken_as_resolved": "12%"}, "Young's modulus": {"bar": "missed, with an error in a change of 21% (23% among films), against a bar of 11% and 64% for predicting no change", "least_change_taken_as_resolved": "26%"}, "refractive index": {"bar": "missed, with an error in a change of 4.1% among films, against a bar of 3.5% and 19% for predicting no change", "least_change_taken_as_resolved": "7%"}, "dielectric constant κ": {"bar": "missed, with an error in a change of 37% (45% among films), against a bar of 15% and 90% for predicting no change", "least_change_taken_as_resolved": "57%"}, "Tauc gap": {"bar": "missed, with an error in a change of 23%, against a bar of 9% and 39% for predicting no change", "least_change_taken_as_resolved": "26%"}, "mean bond length": {"bar": "missed, with an error in a change of 2.7% among films, against a bar of 2% and 22% for predicting no change", "least_change_taken_as_resolved": "4%"}, "mean coordination number": {"bar": "missed, with an error in a change of 13% (15% among films), against a bar of 10% and 69% for predicting no change", "least_change_taken_as_resolved": "17%"}}}, "caution": "Some of these results are doubtful; see the notes after them.", "atoms_in_the_cell": {"Al": 6, "B": 9, "N": 21, "O": 39, "Si": 24}, "density_g_per_cm3": 2.479, "youngs_modulus_gpa": 109.009, "mean_coordination": 3.744, "mean_bond_length_angstrom": 1.645, "formation_energy_ev_per_atom": -2.171, "static_dielectric_constant": 5.324, "refractive_index": 1.668, "tauc_gap_ev": 5.432, "bulk_modulus_gpa": 74.395, "shear_modulus_gpa": 43.403, "electronic_dielectric_constant": 2.731, "hse06_gap_between_levels_at_gamma_ev": 4.913, "failures": [], "structure_from_the_learned_potential": {"cubic_cell_side_angstrom": 10.751, "positions_angstrom": {"Al": [[4.484, 7.536, 0.174], [1.027, 9.497, 9.347], [8.456, 7.298, 2.893], [0.285, 7.496, 7.053], [7.131, 2.764, 1.997], [10.085, 6.537, 9.872]], "B": [[6.674, 3.595, 10.224], [5.919, 1.18, 0.43], [4.538, 4.82, 10.055], [9.882, 5.674, 4.251], [4.547, 9.27, 2.46], [9.115, 9.638, 3.872], [10.23, 5.214, 1.841], [9.702, 8.854, 0.577], [0.771, 9.059, 4.609]], "N": [[8.186, 6.689, 9.358], [9.883, 10.268, 0.961], [3.65, 7.934, 6.634], [0.558, 9.076, 5.983], [5.308, 4.142, 4.576], [3.95, 5.817, 0.137], [9.449, 8.419, 7.511], [5.94, 4.716, 9.638], [1.95, 8.29, 4.1], [6.752, 7.994, 6.851], [6.869, 0.344, 1.238], [10.545, 9.771, 3.678], [8.63, 8.065, 1.126], [3.871, 8.319, 1.8], [9.883, 6.096, 2.961], [8.44, 8.529, 4.366], [6.308, 2.55, 0.37], [6.516, 1.853, 3.548], [5.054, 10.244, 3.149], [7.133, 6.484, 4.042], [9.711, 5.362, 5.497]], "O": [[8.24, 10.573, 3.133], [1.494, 9.368, 1.708], [5.557, 8.439, 4.835], [7.27, 4.389, 2.515], [2.813, 5.894, 8.301], [4.156, 8.035, 9.278], [3.355, 1.727, 6.146], [0.111, 10.54, 8.316], [1.937, 6.592, 1.865], [0.894, 1.781, 5.698], [8.883, 1.966, 1.738], [2.592, 3.553, 4.498], [2.038, 4.068, 0.957], [1.217, 3.967, 9.299], [10.525, 3.899, 2.228], [0.112, 5.984, 8.311], [3.493, 6.117, 4.659], [5.864, 1.953, 6.357], [0.608, 1.279, 2.313], [1.565, 8.11, 8.394], [7.555, 3.788, 5.097], [7.465, 9.015, 9.419], [10.217, 5.586, 0.552], [1.417, 6.513, 6.148], [7.803, 4.921, 7.43], [6.156, 7.533, 0.536], [2.538, 10.128, 9.876], [9.405, 2.906, 6.679], [9.686, 2.209, 4.158], [1.755, 3.926, 6.883], [2.344, 1.775, 10.408], [9.431, 0.352, 6.146], [3.85, 4.794, 2.545], [4.754, 0.564, 0.1], [4.155, 1.139, 8.486], [5.016, 10.288, 6.674], [3.82, 3.695, 9.736], [8.024, 3.833, 9.863], [10.552, 8.338, 10.345]], "Si": [[2.623, 7.266, 5.376], [1.483, 4.993, 8.065], [3.1, 7.508, 8.204], [2.287, 8.097, 2.423], [2.918, 5.361, 1.365], [6.431, 0.294, 2.947], [4.585, 1.061, 6.945], [7.062, 7.832, 5.084], [7.932, 8.101, 8.099], [6.166, 2.712, 4.968], [3.748, 4.629, 4.125], [7.514, 7.85, 10.6], [5.156, 8.698, 6.39], [10.21, 9.895, 6.974], [0.372, 10.408, 2.196], [8.698, 4.293, 6.249], [2.329, 3.368, 10.289], [10.044, 1.785, 5.696], [3.437, 0.692, 9.881], [10.242, 2.41, 2.659], [6.733, 4.908, 3.942], [7.468, 5.134, 8.999], [8.516, 0.338, 1.514], [2.158, 2.767, 5.851]]}}, "structure_relaxed_by_dft": {"cubic_cell_side_angstrom": 10.744, "positions_angstrom": {"Al": [[4.487, 7.534, 0.179], [1.014, 9.486, 9.341], [8.458, 7.303, 2.911], [0.283, 7.487, 7.049], [7.144, 2.764, 1.997], [10.088, 6.529, 9.864]], "B": [[6.653, 3.603, 10.224], [5.901, 1.189, 0.428], [4.523, 4.824, 10.031], [9.892, 5.681, 4.268], [4.553, 9.267, 2.469], [9.117, 9.64, 3.886], [10.234, 5.231, 1.852], [9.705, 8.847, 0.589], [0.779, 9.057, 4.604]], "N": [[8.185, 6.684, 9.361], [9.884, 10.265, 0.958], [3.645, 7.911, 6.634], [0.555, 9.072, 5.975], [5.3, 4.137, 4.569], [3.928, 5.821, 0.116], [9.44, 8.414, 7.511], [5.925, 4.724, 9.608], [1.962, 8.286, 4.101], [6.743, 8.0, 6.866], [6.861, 0.356, 1.24], [10.543, 9.76, 3.669], [8.63, 8.071, 1.148], [3.881, 8.314, 1.803], [9.892, 6.11, 2.975], [8.439, 8.537, 4.389], [6.289, 2.562, 0.378], [6.526, 1.851, 3.552], [5.052, 10.241, 3.169], [7.13, 6.489, 4.042], [9.715, 5.378, 5.519]], "O": [[8.238, 10.569, 3.13], [1.498, 9.358, 1.71], [5.543, 8.424, 4.843], [7.268, 4.396, 2.502], [2.809, 5.883, 8.301], [4.171, 8.021, 9.267], [3.359, 1.728, 6.134], [0.107, 10.535, 8.307], [1.936, 6.592, 1.855], [0.888, 1.771, 5.69], [8.886, 1.974, 1.724], [2.586, 3.534, 4.468], [2.027, 4.057, 0.949], [1.207, 3.953, 9.272], [10.526, 3.91, 2.24], [0.11, 5.982, 8.299], [3.485, 6.1, 4.645], [5.87, 1.949, 6.357], [0.62, 1.284, 2.311], [1.56, 8.1, 8.39], [7.544, 3.8, 5.095], [7.469, 9.007, 9.439], [10.22, 5.599, 0.559], [1.419, 6.507, 6.148], [7.798, 4.915, 7.429], [6.159, 7.484, 0.541], [2.535, 10.101, 9.866], [9.388, 2.903, 6.667], [9.674, 2.207, 4.145], [1.768, 3.923, 6.86], [2.319, 1.759, 10.389], [9.41, 0.345, 6.128], [3.856, 4.79, 2.522], [4.735, 0.566, 0.107], [4.154, 1.141, 8.483], [5.003, 10.279, 6.673], [3.808, 3.686, 9.732], [8.023, 3.845, 9.883], [10.546, 8.328, 10.334]], "Si": [[2.627, 7.254, 5.368], [1.477, 4.988, 8.042], [3.096, 7.497, 8.204], [2.299, 8.09, 2.425], [2.909, 5.354, 1.349], [6.434, 0.289, 2.948], [4.584, 1.062, 6.943], [7.06, 7.836, 5.09], [7.929, 8.101, 8.109], [6.165, 2.711, 4.963], [3.744, 4.615, 4.102], [7.519, 7.833, 10.617], [5.143, 8.687, 6.4], [10.198, 9.887, 6.966], [0.378, 10.406, 2.19], [8.693, 4.298, 6.238], [2.311, 3.353, 10.273], [10.027, 1.78, 5.684], [3.427, 0.68, 9.873], [10.243, 2.419, 2.648], [6.716, 4.919, 3.924], [7.466, 5.131, 8.999], [8.511, 0.343, 1.507], [2.154, 2.757, 5.829]]}}, "notes_on_the_results": {"known_limit": "Over the 6 cells of amorphous Si₆₀B₂₃Al₁₇ oxynitride with 35% N, 8 of the 54 B atoms have only two neighbours. The learned potential's fast quench often leaves such atoms, so boron's coordination here, and the properties that depend on it, needn't be a real glass's."}, "run_times": ["melt and quench on the learned potential PET-MAD-S 1.6 (with VASP's single points, to correct its pressure), 6 runs (96 to 104 atoms): 4,041 to 5,951 s each on 4 vCPUs (AMD EPYC).", "r²SCAN+rVV10 relaxation in VASP, 6 runs (96 to 104 atoms): 115 to 322 s each on 16 vCPUs (AMD EPYC, Intel Xeon).", "r²SCAN response to a field in VASP, 4 runs (96 to 101 atoms): 503 to 702 s each on 16 vCPUs (AMD EPYC).", "r²SCAN+rVV10 force constants in VASP, 4 runs (96 to 101 atoms): 294 to 602 s each on 16 vCPUs (AMD EPYC, Intel Xeon).", "r²SCAN+rVV10 elastic constants in VASP, 6 runs (96 to 104 atoms): 373 to 671 s each on 16 vCPUs (AMD EPYC, Intel Xeon).", "HSE06 levels in VASP, 4 runs (96 to 101 atoms): 61 to 114 s each on 16 vCPUs (AMD EPYC, Intel Xeon).", "r²SCAN optical spectrum in VASP, 4 runs (96 to 101 atoms): 239 to 571 s each on 16 vCPUs (AMD EPYC, Intel Xeon)."]}